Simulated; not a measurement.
{"material": "amorphous Ga₀.₇In₀.₃O₁.₀₉N₀.₂₇ on GaN", "family": "amorphous insulators on GaN and silicon carbide", "design": {"channel": "GaN", "host": "Ga", "guest": "In", "share": 0.3, "nitrogen": 0.2}, "what": "band alignment of amorphous Ga₀.₇In₀.₃O₁.₀₉N₀.₂₇ on GaN(0001)", "method": "The line-up is the mean of 10 stacks in r²SCAN, and the insulator's edges are the median of 5 vibrating cells in dielectric-dependent PBE0. All were quenched with the learned potential PET-MAD. The channel's edges are HSE06's, with spin–orbit coupling. The code is our DFT code, but for the channel's lattice and spin–orbit shift and the permittivity, which are VASP's. The interfaces are abrupt, with no interlayer. A stack has a gap if r²SCAN gives it over 0.3 eV at its one k-point. The others are averaged in, and the barriers are unsound if they are the majority. The optical permittivity is from r²SCAN in VASP.", "check_against_measurements": {"summary": "Barriers for holes were compared with 18 photoemission values from three groups, mostly of simple oxides on GaN. A change of insulator within one group's values was 0.63 eV off, against 1.03 eV for predicting no change, but among the metal oxides alone it was hardly better than predicting no change. Barriers for electrons failed the same check (1.6 eV off, no better than no change), and oxynitrides, the interface's own dipole and the other properties are unchecked.", "properties": {"barrier for holes": {"bar": "missed, with an error in a change of 0.63 eV, where 0.5 was allowed and predicting no change gives 1.03", "least_change_taken_as_resolved": "0.65 eV"}}, "failed": {"barrier for electrons": "an error in a change of 1.63 eV, against a bar of 0.50 and 1.60 for predicting no change"}}, "known_limit": "Against 12 measured cases on GaN and SiC, ten of this method's conduction edges were within about 0.8 eV, as often high as low. MgO's was about 3 eV too low, and that of an oxide of Al and Ti 1.5 eV too high. So a change in the barrier for electrons between insulators was no better than predicting none.", "caveats": ["By our own rule, a cell is partly crystallised if its cations' strongest Bragg peak is over half a perfect crystal's. Glassy ones have 0.15 to 0.4 of it, and some lie between.", "The hybrid's gaps of these glasses can miss those of real films by about 2 eV either way. Silica's is 9.9 eV against a measured 8.9 (Afanas'ev and Stesmans, 2000), and MgO's barriers on GaN are 2.3 eV for holes and 0.1 for electrons, against a measured 1.2 and 2.8 (Supardan and colleagues, 2019)."], "against_photoemission": "This very pair wasn't compared. In the check's Ga₂O₃ on GaN, the insulator's conduction edge over the channel's valence edge is 0.38 eV below one group's measured value, and the barrier for holes is within 0.1 eV of one group's measured value. Nitrogen moves the valence edge, and this design may miss by another amount.", "percent_of_stacks_with_a_gap": 100.0, "channel_gap_ev": 3.154, "values": {"electron_barrier_ev": -0.729, "hole_barrier_ev": 0.243, "insulator_gap_ev": 2.667, "density_g_cm3": 5.682, "optical_permittivity": 4.418}, "standard_errors_of_sampling": {"electron_barrier_ev": 0.128, "hole_barrier_ev": 0.125, "insulator_gap_ev": 0.117, "density_g_cm3": 0.075, "optical_permittivity": 0.066}, "partly_crystallised_but_counted_with_the_rest": {"stacks": "0 of 10", "cells_of_the_glass": "0 of 5"}, "definitions": "The barrier for holes is the channel's valence edge less the insulator's, and that for electrons is the insulator's conduction edge less the channel's. By our own rule, the glass's valence edge passes over one filled level for every 20 anions, which in oxides usually puts it 0.2 to 0.7 eV under the highest, and with nitrogen can put it further. Its conduction edge passes over up to as many empty levels that are spread over fewer than ten atoms.", "run_times": ["r²SCAN and HSE06 on the channel's crystal in our DFT code (4 atoms): 11 s on 16 vCPUs (Intel Xeon).", "melt, quench and vibrations of the glass with PET-MAD, 6 runs (125 atoms): 2,183 to 3,270 s each on 4 vCPUs (AMD EPYC).", "r²SCAN relaxation of the glass in our DFT code, 5 runs (125 atoms): 107 to 531 s each on 16 vCPUs (AMD EPYC, Intel Xeon).", "levels of the glass in our DFT code, once with HSE06 and twice with dielectric-dependent PBE0, 5 runs (125 atoms): 410 to 652 s each on 16 vCPUs (AMD EPYC).", "r²SCAN relaxation of the glass in our DFT code, with no result: 263 s on 16 vCPUs (AMD EPYC).", "melt and quench of the insulator on the channel with PET-MAD, 10 runs (311 atoms): 1,279 to 1,990 s each on 16 vCPUs (AMD EPYC).", "r²SCAN relaxation of the stack in our DFT code, 10 runs (401 atoms): 484 to 831 s each on 16 vCPUs (AMD EPYC, Intel Xeon)."]}